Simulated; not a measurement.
{"formula": "SrCuSb", "space_group": "P6_3/mmc", "property": "point defect", "of": {"defect": "Sr vacancy"}, "method": {"name": "r²SCAN+rVV10 supercell at one k-point, searched from several starting structures in PBEsol, corrected for its size, and set against HSE06's band edges", "program": "VASP 6.6.1, with our DFT code for the band edges and the permittivity, and pydefect 0.10.1 for the correction", "known_error": "This sort of defect wasn't checked systematically, but donors' levels deeper than 0.1 eV were 0.4 eV from measured ones on average, and anion vacancies' 0.6 eV; formation energies were 0.5 eV off for Schottky and Frenkel pairs, nearly all in halides, and a like calculation of neutral oxygen vacancies was 0.8 eV off; those tests had no host whose gap r²SCAN closes."}, "notes": ["At a charge of 0 or above, the vacancy's holes can bond the anions around it in many ways. So further starting structures brought those anions together, or moved one towards the empty site. The most promising new structures, if any, were also relaxed in r²SCAN+rVV10, and count where it finds them clearly lower. A still lower one isn't ruled out."], "caution": "Some of these results are doubtful; see the notes after them.", "structure": {"cell": {"a": 4.494, "c": 8.806}, "sites": [["Sr", "2a", 0, 0, 0], ["Cu", "2c", "1/3", "2/3", 0.25], ["Sb", "2d", "1/3", "2/3", 0.75]], "relaxed_in": "r²SCAN+rVV10", "starting_structure": "a calculated one from the Materials Project"}, "values": {"host_band_gap_eV": 0.4, "stable_charges": [0, -1, -2], "transition_levels": [{"charges": "0/-1", "above_valence_band_eV": 0.01, "below_conduction_band_eV": 0.4, "kind": "shallow acceptor"}, {"charges": "-1/-2", "above_valence_band_eV": 0.03, "below_conduction_band_eV": 0.37, "kind": "shallow acceptor"}], "formation_energy_with_fermi_level_at_valence_band_top_eV": {"0": 0.9, "-1": 0.91, "-2": 0.94}, "formation_energy_with_fermi_level_in_mid_gap_eV": 0.53, "growth_for_these_energies": {"favours_the_defect": "most", "chemical_potentials_from_elements_at_0_K_eV": {"Sr": -2.44}, "in_equilibrium_with": ["solid SrCu₂Sb₂ from the Materials Project"]}, "opposite_growth": {"chemical_potentials_from_elements_at_0_K_eV": {"Sr": -1.35}, "in_equilibrium_with": ["elemental Cu", "solid Sr₄Sb₃ from OQMD"], "adds_to_formation_energy_eV": 1.09}}, "ground_state": {"method": "r²SCAN+rVV10", "program": "our DFT code", "energy_above_hull_meV_per_atom": 0, "magnetic_order": "none"}, "notes_on_the_results": {"notes": ["Charges from +2 to −2 were calculated, in a supercell of 48 atoms whose images lie 11.8 Å apart. There, at one mean-value k-point, away from Γ, VASP relaxed eight defect structures with PBEsol, and then, with r²SCAN+rVV10, the best at each charge that the defect held. A relaxation stops, often at its first step in the second functional, once it is predicted to gain under 4 meV more in the first or 8 meV in the second, and that gain is counted. One that runs out of steps may have up to 50 meV left. The size correction (after Kumagai and Oba) uses a static permittivity of 16.2 to 18.4 by axis. That permittivity may not be converged.", "Aligned by the mean electrostatic potential, HSE06's valence-band top lies 0.24 eV below r²SCAN+rVV10's, and its conduction-band bottom 0.13 eV above r²SCAN+rVV10's, whose gap is 0.03 eV with the supercell's settings. Since its bands meet or nearly do, r²SCAN+rVV10's edges needn't be the same states as HSE06's, so whatever rests on them is rough. Spin–orbit coupling is left out, and may narrow that gap by up to a few tenths of an eV. Unless it is said below, a deep level stays put while those edges move, so its depth changes by that edge's shift.", "The level (0/−1) is shallow: no deeper state of its hole was found by a search that began in PBEsol, and a hydrogen-like model with a calculated band mass of 0.18 free-electron masses binds it by under 0.01 eV. The level (−1/−2) is shallow: no deeper state of its hole was found by a search that began in PBEsol, and a hydrogen-like model with a calculated band mass of 0.18 free-electron masses binds it by roughly 0.032 eV.", "At a charge of −2, its 6 nearest Cu (at first 3.40 Å away) move by under 0.05 Å on average, and its 6 nearest Sb (at first 3.40 Å away) move by under 0.05 Å on average.", "With so narrow a gap in r²SCAN the bands are far from parabolic, so the band mass is rough, and so is a shallow level's depth.", "The remaining notes are on the crystal's structure and ground state.", "In r²SCAN+rVV10, a gap as narrow as this crystal's is often half the real one, or less.", "Spin–orbit coupling takes the ground state's density of states at the Fermi level from 0.00 to 0.09 per eV per atom."]}, "run_times": {"this_property": ["Our DFT code, r²SCAN single point, 2 runs (6 atoms): 6 s (75 k-points) and 8 s (405 k-points) on 4 vCPUs (AMD EPYC).", "Our DFT code, r²SCAN single point with band energies, 4 runs (6 atoms, 196 k-points): from 8 s (bands at 12 k-points) to 12 s (bands at 77 k-points) on 4 vCPUs (AMD EPYC), summing to 36 s.", "Our DFT code, HSE06 single point with band energies, 2 runs (6 atoms, 108 k-points): 23 s (bands at 1 k-point) and 45 s (bands at 3 k-points) on 16 vCPUs (AMD EPYC).", "Our DFT code, r²SCAN DFPT Γ-point phonons, permittivity and Born charges with their ground state (6 atoms, 405 k-points, 1,372-point k-mesh for the density and further k-points of its own for the field's response): 2.2 min on 16 vCPUs (AMD EPYC).", "pydefect, finite-size charge corrections, 5 runs: 2 to 3 s each on 4 vCPUs, summing to 13 s.", "Its runs, timed or not, include those on the perfect crystal, and any on an element, but not those behind its hull of competing phases."]}}